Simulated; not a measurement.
{"film": "Ir", "face": "Ir(111)", "precursor": "Ir(acac)3", "co_reactants": ["H2"], "abbreviations": {"Hacac": "acetylacetone (enol), C5H8O2", "acac": "acetylacetonate, C5H7O2"}, "about": "A calculated cycle of thermal atomic layer deposition (ALD), in growth on one face of the film itself, so it says nothing of nucleation on another material. Its values are calculated, and use a measurement only where they say so. The precursor and the process may never have been tried, and volatility wasn't calculated. * marks an adsorbed species, (g) a gas and (s) a solid. Formulas show which atoms are joined, and no multiple bonds.", "caveat": "In rev-vdW-DF2's tests of this slab with Cl, CO and an adatom, a finer k-mesh than the energies' moved an energy of adsorption by up to 0.02 eV (1.0%), a wider cell (where the site was the same) by 0.05 eV (2.3%), and more held layers by 0.06 eV (2.9%), where the percentages are of those energies' mean size.", "series": ["Thermal ALD on Ir(111) with H2, in which the metal's precursor changes", "Thermal ALD on Ir(111) from Ir(acac)3, in which the co-reactant changes", "Thermal ALD from Ir(acac)3 and H2, in which the film or its face changes"], "conditions": "Ir(acac)3 at 10 Pa for 2 s, then H2 at 100 Pa for 10 s, each followed by 5 s in vacuum.", "method": {"slab": "The slab was cut from the crystal at rev-vdW-DF2's lattice (a = 3.859 Å), and is 11.1 Å thick, with its lowest 67% of atoms held.", "dft": "Plane-wave PAW DFT in our DFT code. Each adsorbed fragment and each step was calculated alone on a slab about 11 to 14 Å wide. Learned potentials proposed poses and paths, and rev-vdW-DF2 gave the structures and the adsorbates' harmonic vibrations. r²SCAN+rVV10, optB88-vdW and RPBE are single points on those. optB88-vdW is close kin to rev-vdW-DF2, so their agreement shows little. RPBE has no dispersion, and can leave a molecule unbound on those structures, which acts as a false barrier to its landing, so its kinetics means little for bulky precursors.", "network": "The steps were listed by rule: the loss of each ligand, the scissions of small fragments, chosen transfers of H and of ligands, and the ways to volatile products. A step outside that list may be faster. A metal complex or silane that any of our cycles doses is taken only in the pose in which it lands, even where a step makes it on the face. Some have a form that is lower by 0.2 to about 2 eV, so such a step can be far too slow. A larger ligand breaks down only by the one or two routes that a rough search with the learned potential PET-MAD found easiest, and takes H in one order. That choice matters: for one Ru precursor, adding other cycles' carbon fragments cut the growth 7 to 600 times, and the precursor's own deposition thousands of times.", "rates": "Harmonic transition-state theory, on the adsorbates' own modes less a saddle's lowest, with those under 50 cm⁻¹ raised to that, and ideal gases with their full entropy. There's no tunnelling, and equivalent paths count once. Diffusion and a molecule's landing in its adsorbed state are assumed to have no barrier. An atom joins or leaves a solid, with no barrier, as a bare adatom. On a flat face a lone one usually lies well above the solid, so the last ligand may leave more easily at a real step or island. A metal atom can also do so with one of the face's O, as at a kink, and in a further run with one halogen. Either can give etching, which may or may not be real. Where DFT's layers of a compound film's own elements, or of Al or Zn, gather into islands, atoms also pass straight between those and the solids, which can speed etching as well as growth, though a step's values are a lone adatom's. Other atoms first have to leave theirs.", "simulation": "Our own mean-field rate equations, with 15 sites a nm² and nothing fitted to measurements, ran from the clean face for up to 100 cycles. Residues can go on building up for thousands, so even a growth that isn't marked as still changing may later fall, or stop. By-products never return, one with a metal, Si or B but no C or H leaves no faster than its vapour pressure in that functional allows (where it isn't also a reactant, and the calculated solids and 100 Pa of O2 can make it up; RPBE's is often many powers of ten above the others', and can give false etching), and the face keeps its structure. In a cycle, residues stay on top and block the face, and a solid that their chemical potentials favour is only noted. The precursor was also run by itself, on the steps that all its cycles on this face share, and once more with its metal's carbides, nitrides, oxides and phosphides free to grow and one atomic layer of the film within reach. Any carbon of its own can also become graphite, with no barrier, in a third such run, and in no other. In those three its own O, and its N except on a nitride, are crowded as its other fragments are. No other solid has a surface of its own, so the model can miss the growth of an oxide that ends a real window. The cycles ended sooner only where they repeated exactly, or were very slow to integrate. Any others are marked as still changing if their deposit varied by over 5% plus 0.005 atoms a nm² in the last 30, unless they swing. A swing's mean can depend on the time steps. Bare foreign adatoms that are under 1e-20 a site name no solid, unless the face also holds islands of them, or bare carbon chains.", "crowding": "A fragment's binding weakens as in DFT's layers of it, or of one with the same two or more atoms other than H, and steeply beyond the densest, which a small cell can make too sharp for a large ligand. Any other, and NH3, is raised by the layer's spreading pressure times its van der Waals footprint, and if it's volatile by at most its binding. Any attraction in DFT's layers is left out, unless single atoms gather into islands. A gas with a calculated vapour pressure counts as volatile above 1e-4 Pa, a sharp switch that can itself start or stop the growth. Only this cycle's own layers lend their curves, so another cycle on this face may crowd the same fragment differently. A molecule that may lie on top of the layer takes almost no room, so one that evaporates slowly can pile up past a layer. A metal complex's saddle is raised as its reactants are, and any other by the mean of its two sides. There are no hydrogen bonds between unlike species, so NH3 and H2O are hindered too much. In 5678 of our rev-vdW-DF2 calculations of a fragment or a saddle in a layer of another, made after this rule was chosen, the mean rise was 0.52 eV, and 0.80 eV by this rule, whose mean error was 0.50 eV (77% of the rises' mean size). 40% of those layers were of O, CO, Cl or F, and 75% on pure metals. A full layer can jam, since a step's products need their whole size in it, which can give a false lack of growth. Growth can be very sensitive to those sizes: making one residue 7% smaller cut one cycle's a hundredfold, and giving fragments that differ only in H their own sizes, in place of one, moved some onsets by over 200 K, in several functionals alike. The model also assumes that H crowds only H, that bare metal atoms crowd only each other, that a co-reactant's own O, N, halogen, Si, B, Al or Zn species crowd only each other (but for O beside a halide or oxide precursor), and that all the rest crowd each other. In DFT's layers those groups do crowd each other. The assumption stands in for a real layer's defects and for reactions on top of it, so the groups' amounts can add up to more than a real face holds. One further run has a single group. Where a layer was calculated in two cells, and its lone fragment binds more strongly in the wider one than in the narrower, that gain is left out, as is any smaller repulsion."}, "checks_against_measurements": ["This model missed our pass mark against published processes (70% of each outcome right, and temperatures within 50 K, better than guessing their median and 75% in order). So did an earlier version, whose cases guided its changes. It ran at its own doses, on flat faces, and is fitted to no case, but wasn't built blind to any. Growth counted, self-limited or not, at any temperature that the paper tried, unless one foreign solid stayed favoured. The figures are rev-vdW-DF2's. Its new cases are too few for a pass. Of 6 processes that grew the metal, it grew it in 3, but all of those are just old cases with one more dose. In 6 that grew an oxide or a nitride, it grew no metal, but nothing else either. For 7 precursors, its temperatures of decomposition were a mean 219 K from the published ones (42% of the absolute temperature; +162 K with its sign), or 120 K (23%; +40 K) if their carbon can become graphite, against 85 K for guessing their median. Many of the published ones are only upper bounds, and one is disputed. On the old cases, which are no test of the changes, it grew the metal in 19 of the 24 that did (RPBE in 4, and rev-vdW-DF2 in 2 if every adsorbate crowds every other), and wrongly in 3 of the 11 that didn't. It was off by 78 K (16%; +58 K) in 18 lowest reported temperatures of growth, against 47 K for guessing, and by 267 K (50%; +255 K) in 8 of decomposition, or 126 K (24%; +37 K) with graphite, against 86 K. Temperatures outside 50 to 650 °C count as those ends, and without graphite 9 of the 15 precursors didn't decompose below 650 °C. Most of the processes that grew the metal burn the ligands of Ru, Rh or Ir, and none confirms the model's growth from a chloride, or of a silicide or an aluminide.", "Against the tabulated enthalpies of 26 whole reactions of 12 precursors (halides, carbonyls and RuO₄), for each molecule of precursor, the mean absolute error was 1.57 eV (47% of the mean size) in rev-vdW-DF2, 1.59 (47%) in r²SCAN+rVV10, 1.94 (57%) in optB88-vdW and 1.76 (52%) in RPBE. Every one was too far uphill in every method, so the methods' spread doesn't show this error. VASP repeated three of them in all but RPBE, and was a further 0.05 to 0.36 eV uphill (2% to 13% of the error). In rev-vdW-DF2, 93 differences between them of over 0.3 eV (5.1 on average) were 15% off, and 95% had the right sign. So rev-vdW-DF2 missed our pass mark (0.5 eV and 15%). For 3 that burn two precursors' ligands, the mean absolute error was 5.53 eV (8.9% of the mean size) in rev-vdW-DF2, 4.46 (7.1%) in r²SCAN+rVV10, 5.67 (9.1%) in optB88-vdW and 4.88 (7.8%) in RPBE. So rev-vdW-DF2 missed our pass mark (the same).", "Against 15 barriers of small molecules on Ru, Rh, Ir and NiAl, derived from measurements (three are those of functionals that match molecular beams, one of them RPBE), the mean absolute error was 0.41 eV (46% of the mean size) in rev-vdW-DF2, 0.50 (55%) in r²SCAN+rVV10, 0.35 (39%) in optB88-vdW and 0.16 (18%) in RPBE. On average rev-vdW-DF2 put the 7 from the gas 0.56 eV (77%) too low, the 5 splittings on the surface 0.29 eV (31%) too low and the 3 recombinations 0.28 eV (22%) too high. In rev-vdW-DF2, 29 differences between them of over 0.2 eV (0.87 on average) were 58% off, and 86% had the right sign. So rev-vdW-DF2 missed our pass mark (0.2 eV and 25%, with differences under 50% off and 85% right in sign). RPBE met it. Trends between faces are barely tested. No measured case had a halogen, a precursor or a large ligand, or was on Mo or a silicide.", "Against 9 binding energies of H, O and small molecules on Ru, Rh and Ir, derived from measurements, the mean absolute error was 0.33 eV (29% of the mean size) in rev-vdW-DF2, 0.49 (43%) in r²SCAN+rVV10, 0.33 (29%) in optB88-vdW and 0.29 (25%) in RPBE. In rev-vdW-DF2, all of them were too strong. RPBE's error is mostly that of NH₃ and two alkanes, which it binds too weakly or not at all. In rev-vdW-DF2, 7 differences between them of over 0.2 eV (0.61 on average) were 25% off, and 100% had the right sign. So rev-vdW-DF2 missed our pass mark (0.2 eV and 25%, with differences under 50% off and 85% right in sign). Trends between faces are barely tested. No measured case had a halogen, a precursor or a large ligand, or was on Mo or a compound."], "this_network": {"fragments": 50, "steps": {"with a saddle": 75, "with an estimated top": 3}, "layers": 11}, "how_steps_are_given": "Each functional's list is the reaction energy and the barrier (electronic, in eV), and log10 of the rate constant per second at 200, 300 and 400 °C. All are for the bare face, and count from reactants that lie apart, so crowding changes them. A rate is the constant times each reactant's coverage, and a landing's is for one site at its dose's pressure. The bonds and the prefactor are rev-vdW-DF2's, and the prefactor goes with the electronic barrier at 300 °C. The lists of fastest steps rank only scissions, chosen transfers and desorption, and not additions or most other reverse steps, which may be faster.", "cycle": {"simulation": "rev-vdW-DF2's at 325 °C", "outcome": "self-limited growth, with solid C favoured", "its last cycle's balance for each Ir atom, to two figures, without traces but with side reactions, which an endless supply of gas can make huge": "Ir(acac)3(g) + 6.9 H2(g) → Ir(s) + 0.28 C2H4(g) + 6 CO(g) + 8.4 CH4(g)", "route": "One closed route along that cycle's net flows, for one unit of Ir. Others run beside it, so its net reaction needn't be the balance.", "net": {"reaction": "Ir(acac)3(g) + 15/2 H2(g) → Ir(s) + 6 CO(g) + 9 CH4(g)", "electronic energy, and free energy at 200, 300 and 400 °C with each gas at 1 bar, in eV": {"rev-vdW-DF2": [-0.77, -5.93, -7.07, -8.17], "r²SCAN+rVV10": [-0.9, -6.06, -7.2, -8.3], "optB88-vdW": [-0.89, -6.05, -7.19, -8.29], "RPBE": [-3.91, -9.07, -10.21, -11.31]}, "agreement": "The functionals agree on the sign at 300 °C, where they differ by up to 3.14 eV, or 40% of its mean size.", "by_other_methods": {"about": "Enthalpy at 298 K, partly from measurement. The gases and the solid's free atoms are in each method, in Gaussians, with rev-vdW-DF2's vibrations. The atoms condense by their elements' measured enthalpies of sublimation (CRC Handbook, 2000), and a compound forms from its elements in rev-vdW-DF2. It has no spin–orbit coupling, whose lowering of a heavy atom would put deposition further downhill. No rate or simulation uses it. Against the tabulated enthalpies of 12 reductions of gaseous halides and oxides by H₂, the mean absolute error was 0.46 eV (20% of the mean size) in ωB97M-V, 0.55 (23%) in ωB97M(2) and 0.35 (15%) in CCSD(T). So ωB97M-V missed our pass mark (0.5 eV and 15%). On the 26 reactions by which the slabs' methods were checked, the mean absolute error was 0.72 eV (21% of the mean size) in ωB97M-V, 0.85 (25%) in ωB97M(2) and 0.32 (9.4%) in CCSD(T). On the 3 that burn ligands, the mean absolute error was 1.68 eV (2.7% of the mean size) in ωB97M-V, 1.68 (2.7%) in ωB97M(2) and 0.32 (2.1%) in CCSD(T) (on the 1 that gave a value). No scored case had Rh or Ir.", "enthalpy_at_25_°C_eV": {"ωB97M-V": -2.85, "ωB97M(2)": -2.47}}}, "doses": [{"dose": "Ir(acac)3", "sum": "Ir(acac)3(g) → Ir(s) + 6 CO(g) + 6 H2(g) + 9 CH*", "steps": [{"step": "Ir(acac)3(g) → Ir(acac)3*", "rev-vdW-DF2": [-2.22, 0.0, 3.6, 3.5, 3.5], "r²SCAN+rVV10": [-3.06, 0.0, 3.6, 3.5, 3.5], "optB88-vdW": [-2.22, 0.0, 3.6, 3.5, 3.5], "RPBE": [1.53, 1.53, -22.2, -19.4, -17.3]}, {"step": "Ir(acac)3* → Ir(CH3C(O)CC(CH3)O)(acac)2* + H*", "rev-vdW-DF2": [-0.91, 0.5, 9.5, 10.2, 10.7], "r²SCAN+rVV10": [-1.14, 0.5, 9.6, 10.3, 10.8], "optB88-vdW": [-0.9, 0.57, 8.8, 9.6, 10.2], "RPBE": [0.07, 0.55, 9.0, 9.8, 10.4], "bonds_at_the_saddle": "C–H 1.54 Å", "log10_prefactor": 14.6}, {"step": "Ir(CH3C(O)CC(CH3)O)(acac)2* → Ir(acac)2* + CH3C(O)CC(CH3)O*", "rev-vdW-DF2": [-0.49, 0.66, 6.4, 7.6, 8.5], "r²SCAN+rVV10": [-0.49, 0.75, 5.4, 6.8, 7.8], "optB88-vdW": [-0.45, 0.67, 6.3, 7.6, 8.4], "RPBE": [-1.0, 0.49, 8.2, 9.1, 9.8], "bonds_at_the_saddle": "Ir–O 3.27 Å", "log10_prefactor": 13.4}, {"step": "Ir(acac)2* → Ir(CH3C(O)CC(CH3)O)(acac)* + H*", "rev-vdW-DF2": [-0.8, 0.57, 8.1, 8.8, 9.3], "r²SCAN+rVV10": [-0.83, 0.56, 8.3, 8.9, 9.4], "optB88-vdW": [-0.54, 0.87, 5.0, 6.2, 7.1], "RPBE": [-0.56, 1.08, 2.8, 4.4, 5.5], "bonds_at_the_saddle": "C–H 1.50 Å", "log10_prefactor": 13.9}, {"step": "Ir(CH3C(O)CC(CH3)O)(acac)* → Ir(acac)* + CH3C(O)CC(CH3)O*", "rev-vdW-DF2": [0.24, 0.96, 4.0, 5.8, 7.1], "r²SCAN+rVV10": [0.2, 0.96, 4.0, 5.8, 7.1], "optB88-vdW": [0.21, 0.89, 4.7, 6.5, 7.6], "RPBE": [-0.28, 0.7, 6.8, 8.2, 9.1], "bonds_at_the_saddle": "Ir–O 2.69 Å", "log10_prefactor": 14.3}, {"step": "Ir(acac)* → Ir(CH3C(O)CC(CH3)O)* + H*", "rev-vdW-DF2": [-0.18, 0.9, 5.1, 6.5, 7.6], "r²SCAN+rVV10": [-0.25, 0.91, 4.9, 6.4, 7.5], "optB88-vdW": [-0.1, 0.95, 4.4, 6.0, 7.2], "RPBE": [0.08, 1.09, 3.0, 4.9, 6.1], "bonds_at_the_saddle": "C–H 1.50 Å", "log10_prefactor": 14.4}, {"step": "Ir(CH3C(O)CC(CH3)O)* → Ir* + CH3C(O)CC(CH3)O*", "rev-vdW-DF2": [0.32, 0.93, 3.7, 5.5, 6.7], "r²SCAN+rVV10": [0.33, 0.97, 3.3, 5.1, 6.4], "optB88-vdW": [0.27, 0.83, 4.8, 6.3, 7.4], "RPBE": [0.18, 0.78, 5.3, 6.7, 7.8], "bonds_at_the_saddle": "Ir–O 2.68 Å", "log10_prefactor": 13.6}, {"step": "CH3C(O)CC(CH3)O* → CH3C(C)O* + CH3CO*", "times": "3", "rev-vdW-DF2": [-0.19, 0.73, 5.0, 6.3, 7.1], "r²SCAN+rVV10": [-0.17, 0.74, 4.9, 6.2, 7.1], "optB88-vdW": [-0.17, 0.83, 4.0, 5.4, 6.4], "RPBE": [-0.48, 0.88, 3.5, 5.0, 6.0], "bonds_at_the_saddle": "C–C 1.90 Å", "log10_prefactor": 12.7}, {"step": "CH3C(C)O* → CH3CO* + C*", "times": "3", "rev-vdW-DF2": [-0.16, 0.63, 5.1, 6.3, 7.0], "r²SCAN+rVV10": [-0.36, 0.52, 6.3, 7.2, 7.8], "optB88-vdW": [-0.11, 0.71, 4.3, 5.6, 6.5], "RPBE": [0.12, 0.95, 1.7, 3.4, 4.6], "bonds_at_the_saddle": "C–C 1.96 Å", "log10_prefactor": 11.8}, {"step": "CH3CO* → CH2CO* + H*", "times": "6", "rev-vdW-DF2": [0.23, 0.95, 3.2, 4.7, 5.8], "r²SCAN+rVV10": [0.11, 0.88, 3.9, 5.4, 6.4], "optB88-vdW": [0.33, 1.08, 1.8, 3.5, 4.8], "RPBE": [0.49, 1.19, 0.6, 2.6, 4.0], "bonds_at_the_saddle": "C–H 1.48 Å", "log10_prefactor": 13.1}, {"step": "CH2CO* → CHCO* + H*", "times": "6", "rev-vdW-DF2": [-0.23, 0.38, 10.8, 11.3, 11.7], "r²SCAN+rVV10": [-0.17, 0.45, 10.1, 10.7, 11.2], "optB88-vdW": [-0.22, 0.42, 10.3, 10.9, 11.4], "RPBE": [-0.35, 0.26, 12.1, 12.4, 12.6], "bonds_at_the_saddle": "C–H 1.43 Å", "log10_prefactor": 14.7}, {"step": "CHCO* → CO* + CH*", "times": "6", "rev-vdW-DF2": [-1.31, 0.41, 9.4, 10.1, 10.6], "r²SCAN+rVV10": [-1.49, 0.37, 9.9, 10.5, 10.9], "optB88-vdW": [-1.3, 0.44, 9.2, 9.9, 10.4], "RPBE": [-1.37, 0.39, 9.6, 10.3, 10.8], "bonds_at_the_saddle": "C–C 1.66 Å", "log10_prefactor": 13.7}, {"step": "CO* → CO(g)", "times": "6", "rev-vdW-DF2": [2.18, 2.18, -6.5, -2.7, 0.0], "r²SCAN+rVV10": [2.43, 2.43, -9.2, -4.8, -1.8], "optB88-vdW": [2.13, 2.13, -6.0, -2.3, 0.4], "RPBE": [1.8, 1.8, -2.5, 0.7, 2.9], "log10_prefactor": 16.5}, {"step": "C* + H* → CH*", "times": "3", "rev-vdW-DF2": [-0.47, 0.63, 6.5, 7.6, 8.4], "r²SCAN+rVV10": [-0.37, 0.68, 6.0, 7.2, 8.1], "optB88-vdW": [-0.5, 0.66, 6.2, 7.3, 8.2], "RPBE": [-0.54, 0.62, 6.6, 7.7, 8.5], "bonds_at_the_saddle": "C–H 1.53 Å", "log10_prefactor": 13.2}, {"step": "2 H* → H2*", "times": "6", "rev-vdW-DF2": [0.96, 1.01, 4.0, 6.0, 7.3], "r²SCAN+rVV10": [1.18, 1.19, 2.2, 4.4, 6.0], "optB88-vdW": [0.88, 0.95, 4.7, 6.5, 7.8], "RPBE": [0.77, 0.93, 4.9, 6.7, 7.9], "bonds_at_the_saddle": "H–H 0.76 Å", "log10_prefactor": 14.9}, {"step": "H2* → H2(g)", "times": "6", "rev-vdW-DF2": [0.05, 0.05, 11.1, 11.0, 11.0], "r²SCAN+rVV10": [0.06, 0.06, 11.0, 10.9, 10.9], "optB88-vdW": [0.06, 0.06, 11.0, 10.9, 10.9], "RPBE": [-0.02, 0.0, 11.8, 11.6, 11.5], "log10_prefactor": 11.4}, {"step": "Ir* → Ir(s)", "reaction_energy_eV": {"rev-vdW-DF2": -1.83, "r²SCAN+rVV10": -1.93, "optB88-vdW": -1.73, "RPBE": -1.72}}]}, {"dose": "H2", "sum": "27/2 H2(g) + 9 CH* → 9 CH4(g)", "steps": [{"step": "H2(g) → H2*", "times": "27/2", "rev-vdW-DF2": [-0.05, 0.0, 5.8, 5.7, 5.7], "r²SCAN+rVV10": [-0.06, 0.0, 5.8, 5.7, 5.7], "optB88-vdW": [-0.06, 0.0, 5.8, 5.7, 5.7], "RPBE": [0.02, 0.02, 5.8, 5.7, 5.7]}, {"step": "H2* → 2 H*", "times": "27/2", "rev-vdW-DF2": [-0.96, 0.06, 10.7, 10.8, 10.9], "r²SCAN+rVV10": [-1.18, 0.0, 11.3, 11.3, 11.3], "optB88-vdW": [-0.88, 0.07, 10.6, 10.7, 10.8], "RPBE": [-0.77, 0.16, 9.6, 9.9, 10.1], "bonds_at_the_saddle": "H–H 0.76 Å", "log10_prefactor": 11.3}, {"step": "CH* + H* → CH2*", "times": "9", "rev-vdW-DF2": [0.74, 0.82, 3.5, 5.1, 6.3], "r²SCAN+rVV10": [0.85, 0.91, 2.5, 4.3, 5.6], "optB88-vdW": [0.67, 0.78, 3.9, 5.5, 6.5], "RPBE": [0.67, 0.77, 4.0, 5.5, 6.6], "bonds_at_the_saddle": "C–H 1.13 Å", "log10_prefactor": 12.3}, {"step": "CH2* + H* → CH3*", "times": "9", "rev-vdW-DF2": [0.09, 0.4, 8.4, 9.2, 9.7], "r²SCAN+rVV10": [0.17, 0.41, 8.4, 9.1, 9.7], "optB88-vdW": [0.0, 0.43, 8.1, 8.9, 9.5], "RPBE": [-0.06, 0.39, 8.6, 9.3, 9.8], "bonds_at_the_saddle": "C–H 1.51 Å", "log10_prefactor": 12.7}, {"step": "CH3* + H* → CH4*", "times": "9", "rev-vdW-DF2": [0.13, 0.71, 5.5, 6.8, 7.7], "r²SCAN+rVV10": [0.25, 0.75, 5.1, 6.5, 7.4], "optB88-vdW": [0.08, 0.77, 4.9, 6.3, 7.3], "RPBE": [-0.22, 0.69, 5.7, 7.0, 7.9], "bonds_at_the_saddle": "C–H 1.51 Å", "log10_prefactor": 13.0}, {"step": "CH4* → CH4(g)", "times": "9", "rev-vdW-DF2": [0.14, 0.14, 11.4, 11.5, 11.5], "r²SCAN+rVV10": [0.19, 0.19, 10.9, 11.0, 11.1], "optB88-vdW": [0.18, 0.18, 11.0, 11.1, 11.2], "RPBE": [-0.09, 0.0, 13.0, 13.1, 13.1], "log10_prefactor": 12.7}]}]}, "competing_reactions": {"fastest_steps_of_each_reactant_and_ligand": {"Ir(acac)3*": [{"step": "Ir(acac)3* → Ir(CH3C(O)CC(CH3)O)(acac)2* + H*", "values": "as above"}, {"step": "Ir(acac)3* → Ir(acac)3(g)", "rev-vdW-DF2": [2.22, 2.22, -1.2, 3.0, 5.9], "r²SCAN+rVV10": [3.06, 3.06, -10.1, -4.4, -0.3], "optB88-vdW": [2.22, 2.22, -1.2, 3.0, 5.9], "RPBE": [-1.53, 0.0, 13.0, 13.1, 13.1], "log10_prefactor": 22.5}, {"step": "Ir(acac)3* + H* → Ir(acac)2* + Hacac*", "note": "Its top isn't a converged saddle, but is held where a learned potential's was.", "rev-vdW-DF2": [-0.9, -0.5, 2.1, 3.9], "r²SCAN+rVV10": [-1.02, -0.5, 2.0, 3.8], "optB88-vdW": [-0.87, 1.56, -1.8, 1.0, 2.9], "RPBE": [-0.32, 2.11, -7.6, -3.8, -1.2], "log10_prefactor": 14.7}], "H2*": [{"step": "H2* → H2(g)", "values": "as above"}, {"step": "H2* → 2 H*", "values": "as above"}], "acac*": [{"step": "acac* → CH3C(O)CC(CH3)O* + H*", "rev-vdW-DF2": [-0.39, 0.5, 9.4, 10.2, 10.7], "r²SCAN+rVV10": [-0.48, 0.52, 9.2, 10.0, 10.5], "optB88-vdW": [-0.36, 0.51, 9.2, 10.0, 10.6], "RPBE": [-0.46, 0.32, 11.2, 11.7, 12.0], "bonds_at_the_saddle": "C–H 1.48 Å", "log10_prefactor": 14.5}, {"step": "acac* → CH3C(CH)O* + CH3CO*", "rev-vdW-DF2": [-0.71, 0.39, 9.1, 9.8, 10.3], "r²SCAN+rVV10": [-0.8, 0.41, 9.0, 9.7, 10.2], "optB88-vdW": [-0.7, 0.37, 9.3, 10.0, 10.4], "RPBE": [-0.94, 0.36, 9.5, 10.1, 10.6], "bonds_at_the_saddle": "C–C 2.10 Å", "log10_prefactor": 13.2}]}, "the_precursor_alone": {"about": "One dose and purge of the precursor on the clean face at 400 °C, in rev-vdW-DF2's simulation.", "gases_given_off_less_taken_up_per_nm2": {"H2(g)": 4.9, "CO(g)": 2.9, "Ir(acac)3(g)": -0.48}, "left_on_each_nm2": {"C*": 4.0, "CH*": 0.16}, "one_of_its_routes": "Ir(acac)3(g) → Ir(s) + 6 CO(g) + 21/2 H2(g) + 9 C*", "steps": [{"step": "Ir(acac)3(g) → Ir(acac)3*", "values": "as above"}, {"step": "Ir(acac)3* → Ir(CH3C(O)CC(CH3)O)(acac)2* + H*", "values": "as above"}, {"step": "Ir(CH3C(O)CC(CH3)O)(acac)2* → Ir(acac)2* + CH3C(O)CC(CH3)O*", "values": "as above"}, {"step": "Ir(acac)2* → Ir(CH3C(O)CC(CH3)O)(acac)* + H*", "values": "as above"}, {"step": "Ir(CH3C(O)CC(CH3)O)(acac)* → Ir(acac)* + CH3C(O)CC(CH3)O*", "values": "as above"}, {"step": "Ir(acac)* → Ir(CH3C(O)CC(CH3)O)* + H*", "values": "as above"}, {"step": "Ir(CH3C(O)CC(CH3)O)* → Ir* + CH3C(O)CC(CH3)O*", "values": "as above"}, {"step": "CH3C(O)CC(CH3)O* → CH3C(C)O* + CH3CO*", "times": "3", "values": "as above"}, {"step": "CH3C(C)O* → CH3CO* + C*", "times": "3", "values": "as above"}, {"step": "CH3CO* → CH2CO* + H*", "times": "6", "values": "as above"}, {"step": "CH2CO* → CHCO* + H*", "times": "6", "values": "as above"}, {"step": "CHCO* → CO* + CH*", "times": "6", "values": "as above"}, {"step": "CO* → CO(g)", "times": "6", "values": "as above"}, {"step": "CH* → C* + H*", "times": "6", "rev-vdW-DF2": [0.47, 1.1, 2.6, 4.5, 5.8], "r²SCAN+rVV10": [0.37, 1.05, 3.2, 4.9, 6.2], "optB88-vdW": [0.5, 1.17, 1.9, 3.9, 5.3], "RPBE": [0.54, 1.17, 1.9, 3.9, 5.3], "bonds_at_the_saddle": "C–H 1.53 Å", "log10_prefactor": 14.2}, {"step": "2 H* → H2*", "times": "21/2", "values": "as above"}, {"step": "H2* → H2(g)", "times": "21/2", "values": "as above"}, {"step": "Ir* → Ir(s)", "values": "as above"}]}, "by_thermodynamics": {"about": "Each reactant's most favourable overall reaction by itself or with the film, whatever its rate, among the calculated solids and this network's gases, by rev-vdW-DF2's free energy at 300 °C.", "Ir(acac)3": {"reaction": "Ir(acac)3(g) → Ir(s) + 27/4 C(s) + 3 CO2(g) + 21/4 CH4(g)", "electronic energy, and free energy at 200, 300 and 400 °C with each gas at 1 bar, in eV": {"rev-vdW-DF2": [-4.68, -9.81, -10.78, -11.72], "r²SCAN+rVV10": [-4.52, -9.65, -10.61, -11.55], "optB88-vdW": [-4.56, -9.69, -10.65, -11.59], "RPBE": [-5.51, -10.64, -11.61, -12.55]}, "agreement": "The functionals agree on the sign at 300 °C, where they differ by up to 1.00 eV, or 9% of its mean size."}, "H2": "none"}, "decomposition_in_the_gas": {"method": "Single points in Gaussian bases in our DFT code, on PBE0-D3(BJ) structures, for the single steps that a search with the learned potential OrbMol-v2 found likeliest. Saddles have transition-state theory's rates, and bonds that break without one a ceiling, from rejoining at every collision. The rates are for 10 Pa of the vapour in 100 Pa of N2, and are forward ones alone, so less is lost where the products rejoin. Surfaces, chains and routes of several steps aren't counted, and can be far faster. Against 5 measured rates of silanes' and aluminium alkyls' eliminations at high pressure, the rates were off by a mean factor of 18.1 in ωB97M-V, 19.8 in PBE0-D3(BJ) and 86.0 in r²SCAN-D4. As free-energy barriers, in ωB97M-V, 8 differences between them of over 0.2 eV (0.68 on average) were 29% off, and 100% had the right sign. So ωB97M-V missed our pass mark (tenfold, with differences under 50% off and 85% right in sign). No transition metal's rate was checked, nor the slowing at low pressure. These rates aren't in the simulation.", "Ir(acac)3": {"fastest_at_400_°C": "Ir(acac)3 → Ir(acac)2 + acac", "log10 of a ceiling on the calculated channels' forward rate per second at 200, 300 and 400 °C": {"ωB97M-V": [-12.3, -6.2, -2.0], "PBE0-D3(BJ)": [-11.5, -5.6, -1.4], "r²SCAN-D4": [-12.6, -6.5, -2.2], "ωB97M(2)": [-14.3, -7.9, -3.4]}}, "H2": {"fastest_at_400_°C": "H2 → 2 H", "log10 of a ceiling on the calculated channels' forward rate per second at 200, 300 and 400 °C": {"ωB97M-V": [-39.8, -31.6, -25.8], "PBE0-D3(BJ)": [-38.0, -30.1, -24.5], "r²SCAN-D4": [-39.4, -31.3, -25.6], "ωB97M(2)": [-39.8, -31.6, -25.8], "CCSD(T)": [-40.2, -31.9, -26.1]}}}}, "simulated_growth": {"about": "Simulated every 25 °C. Growth is the metal's atoms a nm² in the last cycle, and counts from 0.15. It's unlimited, as in chemical vapour deposition, if it's over 30 or if a dose of the precursor by itself still deposits over a quarter as much after 200 to 1,900 s of it, on the shared steps, which lack any traps or routes that this cycle's add. That deposit may then still be changing, by tenfold or more. What one reactant deposits otherwise is named at about that share, and etching is a net loss of the metal. Such rates assume an endless supply of gas. Self-limited growth needn't be saturated, since the cycle may clear the residues that stop a reactant by itself. A window is where growth is self-limited, the metal's share of the deposit is within 9 at.% of the film's, the precursor doesn't go on depositing with its residues, and no foreign solid is named. One is named only if it's favoured at the end of every dose (in unlimited growth, of the precursor's), among the elements and the incomplete set of compounds, nearly all binary, that were calculated. The face also has to hold over one atom a nm² of each of its foreign elements, even if only in whole ligands, so a solid may be favoured within a window too. Of several, the one that gains most for each of its atoms is named, though another may be more stable. All four functionals put every checked deposition from a halide, a carbonyl or RuO4 too far uphill, by about half of its enthalpy's mean size, so a lack of growth, or etching, may be false even where they agree.", "doubt": "The precursor's carbon has no sink in the model's main runs, so any that stays shuts the face, and limits the growth by assumption. A lack of deposition by the precursor alone, or a window's upper end, is therefore no sign that it's stable. In the other limit, if its carbon can also become graphite with no barrier, which may be too easy, the precursor alone first goes on depositing at 225 °C in rev-vdW-DF2. Only bare C atoms and chains become graphite, so any other fragments can jam the face, and delay that by over 100 K.", "rev-vdW-DF2": {"outcomes": {"50 to 175 °C": "no growth of Ir", "200 °C": "no growth of Ir, with solid C favoured", "225 to 650 °C": "self-limited growth, with solid C favoured"}, "°C": [100, 150, 200, 250, 300, 350, 400], "Ir in a cycle": [0, 0, 0.069, 0.37, 0.42, 0.31, 0.27], "Ir from the precursor alone, with no sink for its carbon": [0, 0, 0, 0, 0, 0, 0], "Ir from the precursor alone, if its residues can form solids, and its carbon graphite, with no barrier": [0, 0, 0.04, 0.46, 3.3, 21, 100], "C left in broken ligands by its first dose": [14, 13, 11, 7.3, 5.6, 4.8, 4.3], "at_200_°C_where_the_cycles_give_no_growth": {"left_on_each_nm2": {"CO*": 6.5}, "most_limiting_step": "CO* → CO(g), in the dose and purge of Ir(acac)3. Its barrier on the bare face is 2.18 eV. Made ten times faster both ways, it raises the growth a few cycles later from 0.069 to 0.22, the most of 17 tried that pile up no residue. Over the last 20 of 200 more cycles the mean growth is 0.24 with that haste, and 0.069 without."}}, "r²SCAN+rVV10": {"outcomes": {"50 °C": "no growth of Ir, with solid C favoured", "75 to 225 °C": "no growth of Ir", "250 to 650 °C": "self-limited growth"}, "°C": [100, 150, 200, 250, 300, 350, 400], "Ir in a cycle": [0, 0, 0.023, 0.54, 0.68, 0.74, 0.68], "Ir from the precursor alone, with no sink for its carbon": [0, 0, 0, 0, 0, 0, 0], "Ir from the precursor alone, if its residues can form solids, and its carbon graphite, with no barrier": [0, 0, 0.011, 0.15, 1.3, 10, 66], "earlier_cycles_that_did_grow_where_the_last_doesn't,_if_ten_or_more": {"225 °C": 18}, "C left in broken ligands by its first dose": [14, 14, 11, 8.3, 7.1, 7.4, 6.6], "at_225_°C_where_the_cycles_give_no_growth": {"left_on_each_nm2": {"CO*": 7.5}, "most_limiting_step": "CO* → CO(g), in the dose and purge of Ir(acac)3. Its barrier on the bare face is 2.43 eV. Made ten times faster both ways, it raises the growth a few cycles later from 0.066 to 0.51, the most of 17 tried that pile up no residue. Over the last 20 of 200 more cycles the mean growth is 0.67 with that haste, and 0.066 without."}}, "optB88-vdW": {"outcomes": {"50 to 200 °C": "no growth of Ir, with solid C favoured", "225 to 550 °C": "self-limited growth, with solid C favoured", "575 to 650 °C": "self-limited growth"}, "°C": [100, 150, 200, 250, 300, 350, 400], "Ir in a cycle": [0, 0, 0.1, 0.41, 0.51, 0.47, 0.32], "Ir from the precursor alone, with no sink for its carbon": [0, 0, 0, 0, 0, 0, 0], "Ir from the precursor alone, if its residues can form solids, and its carbon graphite, with no barrier": [0, 0, 0.055, 0.58, 4.2, 26, 120], "C left in broken ligands by its first dose": [14, 13, 12, 9.1, 7.1, 5.4, 4.2], "at_200_°C_where_the_cycles_give_no_growth": {"left_on_each_nm2": {"CO*": 5.9, "CH*": 0.13}, "most_limiting_step": "CO* → CO(g), in the dose and purge of Ir(acac)3. Its barrier on the bare face is 2.13 eV. Made ten times faster both ways, it raises the growth a few cycles later from 0.1 to 0.28, the most of 26 tried that pile up no residue. Over the last 20 of 200 more cycles the mean growth is 0.28 with that haste, and 0.1 without."}}, "RPBE": {"outcomes": {"50 to 650 °C": "no growth of Ir"}, "°C": [100, 150, 200, 250, 300, 350, 400], "Ir in a cycle": [0, 0, 0, 0, 0, 0, 0], "Ir from the precursor alone, with no sink for its carbon": [0, 0, 0, 0, 0, 0, 0], "Ir from the precursor alone, if its residues can form solids, and its carbon graphite, with no barrier": [0, 0, 0, 0, 0, 0, 0], "C left in broken ligands by its first dose": [0, 0, 0, 0, 0, 0, 0], "at_400_°C_where_the_cycles_give_no_growth": {"left_on_each_nm2": {}}}, "rev-vdW-DF2, if every adsorbate crowds every other": {"50 to 200 °C": "no growth of Ir, with solid C favoured", "225 to 650 °C": "self-limited growth, with solid C favoured"}}, "one_simulated_cycle": {"about": "Cycle 4 of rev-vdW-DF2's simulation at 325 °C, on each nm². Only the largest amounts are given.", "doses": [{"dose": "Ir(acac)3", "gases_given_off_less_taken_up": {"H2(g)": 2.5, "CO(g)": 2.2, "Ir(acac)3(g)": -0.37}, "left_after_its_purge": {"CH*": 2.8, "C*": 2.7, "CHC*": 0.062}}, {"dose": "H2", "gases_given_off_less_taken_up": {"H2(g)": -5.0, "CH4(g)": 3.1, "C2H4(g)": 0.1}, "left_after_its_purge": {"C*": 2.3, "CH*": 0.072}}]}, "simulated_window_up_to_400_°C": {"rev-vdW-DF2": "none", "r²SCAN+rVV10": "250 to 400 °C", "optB88-vdW": "none", "RPBE": "none", "agreement": "The functionals disagree on whether there is one.", "rev-vdW-DF2, if every adsorbate crowds every other": "none", "what the precursor's own deposition leaves of each window if its carbon can also become graphite with no barrier": {"r²SCAN+rVV10": "250 °C"}, "self-limited growth, without the window's other conditions": {"rev-vdW-DF2": "225 to 400 °C", "r²SCAN+rVV10": "250 to 400 °C", "optB88-vdW": "225 to 400 °C", "RPBE": "none"}}}